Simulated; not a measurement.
{"material": "In₀.₄₃₇₅Ga₀.₅₆₂₅P/Zn₀.₀₆₂₅Mg₀.₉₃₇₅S on In₀.₄₃₇₅Ga₀.₅₆₂₅P(110)", "family": "junctions between semiconductors of different families", "design": {"substrate": "In0.4375Ga0.5625P", "face": "110", "first": "In0.4375Ga0.5625P", "second": "Zn0.0625Mg0.9375S"}, "method": "VASP, version 6.6.1. Each layer is strained to the substrate's lattice and relaxed in r²SCAN+rVV10, an alloy as one quasirandom cell of 32 atoms. Its band edges are HSE06's, plus the shift that spin–orbit coupling gives the valence edge at Γ in r²SCAN. An alloy's conduction edge is the centre of its lowest valley, by our own unfolding of the cell's states. A cubic alloy's valence edge comes from the centre of its cell's three top levels, which our own code splits again by the standard three-band formula, with the parent crystals' calculated splitting under that strain and the cell's own strength of spin–orbit coupling. A superlattice of the two, of 24 to 128 atoms and relaxed in r²SCAN, lines them up by the electrostatic potential at its inner atoms. Our own optimiser moves the atoms, and a step whose electrons don't converge is discarded and repeated with another algorithm.", "check_against_measurements": {"summary": "Against 14 measured junctions between families, the barrier for holes missed by 0.38 eV on average and by up to 0.75. Ten have germanium or its tin alloy as one side, six of them from one laboratory, and all ten steps came out too large in size. Only two join a III–V to a II–VI, and both came out about 0.2 eV too small. The other two, with silicon and copper chloride, came out 0.6 eV too small, and silicon-rich layers were left out of these rules after that was seen. Ten were measured on (001), where the offset depends on the interface's make-up, and all were calculated on (110). Barriers for electrons missed by 0.34 on average, their changes were no better than predicting none, and the gaps weren't scored.", "properties": {"barrier for holes": {"bar": "missed, with values 0.38 eV off on average against a bar of 0.34, though its error in a change is 0.17 where predicting no change has 0.49", "least_change_taken_as_resolved": "0.65 eV"}}, "failed": {"barrier for electrons": "an error in a change of 0.34 eV, against a bar of 0.17 and 0.33 for predicting no change"}}, "no_result": "The relaxation of Zn₀.₀₆₂₅Mg₀.₉₃₇₅S did not settle in 22 steps.", "run_times": ["r²SCAN+rVV10 relaxation of a strained layer in VASP (32 atoms): 1,248 s on 16 vCPUs (AMD EPYC).", "r²SCAN and HSE06 levels of a strained layer in VASP (32 atoms): 1,446 s on 16 vCPUs (Intel Xeon).", "r²SCAN levels of a strained layer, without and with spin–orbit coupling, in VASP (32 atoms): 543 s on 16 vCPUs (AMD EPYC).", "r²SCAN+rVV10 relaxation of a strained layer in VASP, with no result: 7,831 s on 16 vCPUs (AMD EPYC)."]}